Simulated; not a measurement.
{"property": "core-level binding energies and their shifts (XPS)", "surface": "bare Rh(111)", "species": "AlMeCl2 (dichloro(methyl)aluminium), adsorbed whole. Its Al is bonded to 3 Rh of the surface; its C is bonded to 1 Rh of the surface; 1 of its Cl is bonded to 1 Rh of the surface.", "structure_from": "r²SCAN+rVV10 in our DFT code relaxed it, after a search with a learned potential. It's the lowest structure found in which the adsorbate stays whole, and its reactions, which may lead lower, weren't searched for. In that functional it lies at -2.42 eV from the clean slab and the free adsorbate.", "series": ["Core levels after adsorption of the methylaluminium chlorides on bare Rh(111), changing the number of Cl", "Core levels after adsorption of compounds of Al on bare Rh(111), changing the ligands", "Core levels after adsorption of AlMeCl2 on the close-packed faces of bare metals, changing the metal"], "slab": "The slab was cut from the bulk crystal, with 4 atomic layers. The lowest 2 are held at the bulk's places. Here its cell has 64 Rh, Al, C, 3 H and 2 Cl in all, on 0.99 nm², which makes 1.01 of the added species per nm².", "definition": "A binding energy is the energy that takes one electron out of that atom's core shell, with the other electrons relaxed and the nuclei held, as in the main line of an X-ray photoelectron spectrum (XPS). It counts from the Fermi level. For a shift from a gas, the clean face's work function is added. A shift is this line less the other, so that a positive one is a higher binding energy. Its initial-state part is the change in the depth of the shell's Kohn–Sham level without a hole, and its final-state part is the rest, which is negative where the hole is better screened. Satellites, multiplets and vibrations are left out.", "method": "Plane-wave PAW DFT in VASP 6.6.1, in r²SCAN, RPBE and PBEsol, all on that one structure, with a cutoff of 450 eV, real-space projectors, Gaussian smearing of 0.15 eV, a Γ-centred 3×3 mesh, and the Coulomb kernel cut off across the vacuum. The PAW files are Rh, Al_GW, C, H and Cl_GW. Each energy is the difference of two self-consistent total energies, with and without the hole (ΔSCF). The hole is spherical and has no spin, and the rest of the core is frozen. The runs have no spin. The electron goes to the Fermi level. Our own classical correction, for a charge and its mirror image with the calculated dipole, takes out the repulsion of the hole's periodic images. Charges are Bader's, from critic2, and count the hole's own. They're only a rough guide to a shift, since a hole makes its atom's basin swell, and the border between two atoms of one element moves easily. So a species' gain of Bader electrons overstates what the hole draws from the slab, most of all where its atom is bonded to the surface. A bond here is a distance within about 0.4 Å of the sum of two covalent radii.", "scale": "The calculation gives only differences, so each functional is made to match one measured line of each element, which no shift depends on: Al 2p3/2 at 72.7 eV from the Fermi level in aluminium (as given by Preobrajenski et al., 2021); Cl 2p3/2 at 207.39 eV in HCl gas (as given by Beach, 1985); C 1s at 290.84 eV in CH4 gas (as given by Wang and Chong, 2025); Rh 3d5/2 at 307.2 eV from the Fermi level in rhodium (as given by the X-Ray Data Booklet).", "known_errors": "Our lab check was on faces of metals, clean and with atoms or small molecules. r²SCAN missed 19 measured shifts of the substrate's own top atoms by 0.07 eV on average, or 20% of their mean size (RPBE by 0.06 eV and PBEsol by 0.06 eV), and by 0.1 at most, and had the right sign in 15 of the 15 of 0.2 eV or more. It missed 34 binding energies by 0.20 eV on average, or 0.05% (RPBE by 0.26 eV and PBEsol by 0.27 eV), and by 0.7 at most. In a change of those from one species or surface to another it missed by 0.29 eV, or 23% of the changes' mean size. That met our own marks. It had no case like this one, with such a species on this sort of substrate, so these values' errors may be larger. The scale of Al is set in a metallic crystal, and carries over to other materials less well. On such scales r²SCAN's binding energies of gases were off from measurements by -0.1 to +0.1 eV for Sn, -1.2 to -0.3 eV for Ti, -1.1 to -0.3 eV for Cr, +0.3 to +0.4 eV for Fe and +0.2 to +0.9 eV for Co (at most 0.3%), and no other element was tested. A distance between such a line and another element's has that error too, and shifts between like compounds should be surer. On the molecules by which we chose the PAW files, r²SCAN's shifts differed on average from those of all-electron PySCF, whose whole core relaxes, by 0.15 eV for Al (6%; 6 molecules; 0.09 eV in the final-state part alone), 0.09 eV for Cl (3%; 7 molecules; 0.03 eV in the final-state part alone) and 0.05 eV for C (1%; 10 molecules; 0.03 eV in the final-state part alone). No all-electron calculation has tested the frozen core of Rh. In tests on Al, Cu or Ru, a line moved by 0.02 eV on average and 0.07 at most with the holes twice as far apart, at the same coverage (6 holes, in PBEsol); by 0.01 eV on average and 0.02 at most with a finer k-mesh (6 holes, in PBEsol); by 0.04 eV on average and 0.14 at most with a cutoff of 600 eV and exact projectors (6 holes, in r²SCAN). At the top of a tall species the holes' distance moved one by 0.11 eV. No thicker slab of a metal was tested. No shift of a surface species from a free molecule was checked against measurements, and such a one also has the error of the face's vacuum level. The lines are for this coverage, and include the field of the species in the other cells. In three PBEsol tests outside metals, a quarter of the coverage moved a line by 0.14 to 0.37 eV, or 14 to 27% of the species' change to the vacuum level. A line also depends on its structure: bonds 0.02 Å shorter moved one molecule's Hf 4f by 0.22 eV.", "substrate": {"about": "Its own lines are of a hole in a supercell of 64 atoms of the bulk crystal, at the slab's calculated lattice. The scales' crystals have lattices of their own, so even a pure metal's line can differ a little from the one that sets its scale.", "binding_energy_eV": {"Rh 3d5/2": {"r²SCAN": 307.22, "RPBE": 307.22, "PBEsol": 307.22}}, "clean_face's_work_function_eV": {"r²SCAN": 5.14, "RPBE": 4.97, "PBEsol": 5.29}, "work_function_with_the_species_in_r²SCAN_eV": 5.36}, "lines": [{"line": "Al 2p3/2", "atom": "Al1", "which_is": "Al in AlMeCl2, bonded to 2 Cl and C, and to 3 Rh of the surface", "atoms_like_it_with_itself": 1, "bond_lengths_ang": {"Cl": [2.11, 2.24], "C": [2.25], "surface Rh": [2.44, 2.45, 2.78]}, "height_over_the_clean_face's_outermost_heavy_atom_ang": 2.1, "binding_energy_eV": {"r²SCAN": 73.44, "RPBE": 73.39, "PBEsol": 73.29}, "shifts": [{"from": "free AlMeCl2's Al bonded to C and 2 Cl", "eV": {"r²SCAN": -2.97, "RPBE": -3.0, "PBEsol": -2.81}, "initial-state_part_in_r²SCAN_eV": 0.01, "final-state_part_in_r²SCAN_eV": -2.98}], "in_r²SCAN": {"bader_charge_without_and_with_the_hole_e": [2.24, 1.76], "species'_gain_of_bader_electrons_with_the_hole": 1.25, "correction_for_the_hole's_images_already_included_eV": -0.01}}, {"line": "Cl 2p3/2", "atom": "Cl2", "which_is": "Cl in AlMeCl2, bonded to Al, and to Rh of the surface", "atoms_like_it_with_itself": 1, "bond_lengths_ang": {"Al": [2.24], "surface Rh": [2.45]}, "height_over_the_clean_face's_outermost_heavy_atom_ang": 2.5, "binding_energy_eV": {"r²SCAN": 198.56, "RPBE": 198.58, "PBEsol": 198.56}, "shifts": [{"from": "free AlMeCl2's Cl bonded to Al", "eV": {"r²SCAN": -2.2, "RPBE": -2.27, "PBEsol": -2.06}, "initial-state_part_in_r²SCAN_eV": 0.8, "final-state_part_in_r²SCAN_eV": -3.0}], "in_r²SCAN": {"bader_charge_without_and_with_the_hole_e": [-0.67, -0.08], "species'_gain_of_bader_electrons_with_the_hole": 0.53, "correction_for_the_hole's_images_already_included_eV": -0.03}}, {"line": "C 1s", "atom": "C3", "which_is": "C in AlMeCl2, bonded to 3 H and Al, and to Rh of the surface", "atoms_like_it_with_itself": 1, "bond_lengths_ang": {"H": [1.09, 1.1, 1.11], "Al": [2.25], "surface Rh": [2.16]}, "height_over_the_clean_face's_outermost_heavy_atom_ang": 2.3, "binding_energy_eV": {"r²SCAN": 283.56, "RPBE": 283.6, "PBEsol": 283.6}, "shifts": [{"from": "free AlMeCl2's C bonded to 3 H and Al", "eV": {"r²SCAN": -1.67, "RPBE": -1.77, "PBEsol": -1.57}, "initial-state_part_in_r²SCAN_eV": 1.38, "final-state_part_in_r²SCAN_eV": -3.05}], "in_r²SCAN": {"bader_charge_without_and_with_the_hole_e": [-0.43, -1.22], "species'_gain_of_bader_electrons_with_the_hole": 0.66, "correction_for_the_hole's_images_already_included_eV": -0.02}}, {"line": "Cl 2p3/2", "atom": "Cl4", "which_is": "Cl in AlMeCl2, bonded to Al", "atoms_like_it_with_itself": 1, "bond_lengths_ang": {"Al": [2.11]}, "height_over_the_clean_face's_outermost_heavy_atom_ang": 3.7, "binding_energy_eV": {"r²SCAN": 198.34, "RPBE": 198.37, "PBEsol": 198.29}, "shifts": [{"from": "free AlMeCl2's Cl bonded to Al", "eV": {"r²SCAN": -2.43, "RPBE": -2.49, "PBEsol": -2.33}, "initial-state_part_in_r²SCAN_eV": -0.34, "final-state_part_in_r²SCAN_eV": -2.09}], "in_r²SCAN": {"bader_charge_without_and_with_the_hole_e": [-0.8, -0.04], "species'_gain_of_bader_electrons_with_the_hole": 0.52, "correction_for_the_hole's_images_already_included_eV": -0.15}}, {"line": "Rh 3d5/2", "atom": "Rh5", "which_is": "surface Rh bonded to 9 Rh, and to C and Al of the species", "atoms_like_it_with_itself": 1, "bond_lengths_ang": {"Rh": "2.65 to 2.81", "species C": [2.16], "species Al": [2.44]}, "height_over_the_clean_face's_outermost_heavy_atom_ang": 0.2, "binding_energy_eV": {"r²SCAN": 307.2, "RPBE": 307.16, "PBEsol": 307.12}, "shifts": [{"from": "the substrate's own line", "eV": {"r²SCAN": -0.01, "RPBE": -0.06, "PBEsol": -0.1}, "initial-state_part_in_r²SCAN_eV": -0.31, "final-state_part_in_r²SCAN_eV": 0.3}], "in_r²SCAN": {"bader_charge_without_and_with_the_hole_e": [-0.21, -0.28], "correction_for_the_hole's_images_already_included_eV": 0.0}}, {"line": "Rh 3d5/2", "atom": "Rh6", "which_is": "surface Rh bonded to 9 Rh, and to Cl and Al of the species", "atoms_like_it_with_itself": 1, "bond_lengths_ang": {"Rh": "2.66 to 2.78", "species Cl": [2.45], "species Al": [2.78]}, "height_over_the_clean_face's_outermost_heavy_atom_ang": 0.1, "binding_energy_eV": {"r²SCAN": 306.99, "RPBE": 306.97, "PBEsol": 306.98}, "shifts": [{"from": "the substrate's own line", "eV": {"r²SCAN": -0.23, "RPBE": -0.25, "PBEsol": -0.24}, "initial-state_part_in_r²SCAN_eV": -0.32, "final-state_part_in_r²SCAN_eV": 0.09}], "in_r²SCAN": {"bader_charge_without_and_with_the_hole_e": [0.02, -0.09], "correction_for_the_hole's_images_already_included_eV": 0.0}}, {"line": "Rh 3d5/2", "atom": "Rh7", "which_is": "surface Rh bonded to 9 Rh, and to Al of the species", "atoms_like_it_with_itself": 1, "bond_lengths_ang": {"Rh": "2.63 to 2.79", "species Al": [2.45]}, "height_over_the_clean_face's_outermost_heavy_atom_ang": 0.0, "binding_energy_eV": {"r²SCAN": 306.82, "RPBE": 306.8, "PBEsol": 306.79}, "shifts": [{"from": "the substrate's own line", "eV": {"r²SCAN": -0.4, "RPBE": -0.42, "PBEsol": -0.43}, "initial-state_part_in_r²SCAN_eV": -0.56, "final-state_part_in_r²SCAN_eV": 0.16}], "in_r²SCAN": {"bader_charge_without_and_with_the_hole_e": [-0.46, -0.49], "correction_for_the_hole's_images_already_included_eV": 0.0}}], "agreement_of_the_functionals": {"shifts_whose_sign_they_agree_on": 6, "shifts_whose_sign_they_disagree_on": 0, "other_shifts_within_0.1_eV_of_zero_in_one_or_more": 1, "their_mean_span": "0.13 eV, or 9% of the shifts' mean size"}, "clean_face's_top_atoms'_binding_energies_in_r²SCAN_eV": ["Rh bonded to 9 Rh, 0.0 Å deep: 306.79", "Rh bonded to 12 Rh, 2.2 Å deep: 307.41"], "structure": {"about": "In Å, with z along the outward normal. The atoms with lines are numbered, and the rest of the species and the slab's nearest atoms follow.", "cell_ang": [[10.714, 0.0, 0.0], [-5.357, 9.279, 0.0], [0.0, 0.0, 21.0]], "atoms": ["Al1 0.00 0.00 0.00", "Cl2 1.86 -1.15 0.48", "C3 -1.57 -1.59 0.20", "Cl4 -0.49 1.27 1.62", "Rh5 -1.13 -1.11 -1.86", "Rh6 1.64 -1.10 -1.96", "Rh7 0.27 1.29 -2.06", "H -0.86 -1.57 1.05", "H -1.76 -2.67 0.13", "H -2.48 -1.09 0.54", "Rh -2.42 -3.42 -2.07", "Rh 1.60 3.56 -2.06", "Rh 0.27 -0.31 -4.17", "Rh -1.07 3.56 -2.06", "Rh -1.07 2.01 -4.23", "Rh 1.61 2.01 -4.23", "Rh 4.30 -1.07 -2.07", "Rh -3.78 -1.07 -2.08", "Rh 2.96 -3.42 -2.07", "Rh 2.95 1.26 -2.07", "Rh -2.42 1.26 -2.05", "Rh 1.60 -2.61 -4.20", "Rh 2.93 -0.31 -4.20", "Rh 0.28 -3.43 -2.07", "Rh -2.39 -0.31 -4.20", "Rh -1.06 -2.61 -4.20"]}, "run_times": ["the ground state of a slab in VASP, in PBEsol and then RPBE and then r²SCAN (71 atoms): 2,050 s on 16 vCPUs (AMD EPYC).", "a core hole of a slab in VASP, in PBEsol and then RPBE and then r²SCAN, 7 runs (71 atoms): 1,508 to 2,577 s each on 16 vCPUs (AMD EPYC, Intel Xeon)."]}